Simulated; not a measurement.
{"material": "ZnO with Na on 4.17% of the cation sites and B on 4.17% of the cation sites, stress-free", "series": ["ZnO with 2 Na on cation sites and 2 X on cation sites, in a cell of 48 formula units, stress-free: the element X changes", "ZnO with n Na on cation sites and n B on cation sites, in a cell of 48 formula units, stress-free: the number n changes"], "method": "Plane-wave PAW DFT in our DFT code, with static nuclei, in a neutral periodic cell of 48 formula units, Zn44Na2B2O48. Structures were searched with the learned potential PET-MAD, which also proposed the steps, and relaxed on r²SCAN+rVV10's forces at the k-point (¼, ¼, ¼). Values in r²SCAN, PBEsol and LDA are each relaxed again in that functional, on its own lattice, and HSE06's are single points on the r²SCAN+rVV10 structures. Energies, gaps and charges are taken on four k-points that include Γ, after a search for lower electronic states, which also tries spin in the main method, and in the others if the gap is narrow. A gap is between the last filled and the first empty level there, a defect's included. The smooth cutoff is centred at 570 eV, or 510 eV in HSE06. The cell's size and c/a are free, and it keeps its hexagonal shape. The cations are in one fixed quasi-random arrangement. Coordinations are Hoppe's effective ones, with their weighted bond lengths. The dopants' and vacancies' sites aren't searched again in the reversed state, so it can differ in energy. Uniform reversal is a climbing elastic band on which the columns of atoms along c are held in step. The atoms are otherwise free. A barrier is its top over the starting state. That top wasn't tested for a second unstable direction, so a lower way may lie beside it. The polarisation is half the charge that a reversal moves along c, by Berry phases. Those phases, and the images' and the reversed state's energies, are at (¼, ¼, ¼). The steepest slope is the field along c at which the band's own path would run downhill throughout. Nothing is relaxed in a field, so it only estimates the intrinsic coercive field. Real films switch by nuclei and moving walls, at lower fields. The free path holds no atoms, and its barrier depends on the cell's size. It was searched with PET-MAD, on which its way between the saddles rests. The other methods have only the saddle that is highest in the main one.", "known_errors": ["The checks against measurements give mean differences, for r²SCAN+rVV10 unless another method is named. Our marks were set beforehand. A value's is in brackets, and changes between compositions or stresses have to be within 50% of their size, with 80% going the right way.", "The polarisation, against the remanent one of AlScN, AlBN, AlYN, AlGdN, GaScN and ZnMgO films: 7% off on 15 values (mark 10%); the changes are 37% off; 6 of 6 go the right way. This met our marks.", "The steepest slope of a uniform reversal's energy against its polarisation, in stress-free cells, against alloy films' coercive fields: 4.0 times as large on 9 values (mark 50%). This missed our marks. In clamped AlScN it's 6 times. Films switch by nuclei and moving walls.", "That slope's relative changes, against those of coercive fields: the changes are 39% off; 12 of 14 go the right way. This met our marks.", "Barriers have no measured values. Other dopants weren't checked, nor the effects of vacancies.", "VASP's r²SCAN+rVV10 differs by 1% on 6 barriers (of 228 meV per formula unit on average).", "In undoped crystals, on 24 barriers (of 409 meV per formula unit on average), the differences from the RPA are 3% for r²SCAN+rVV10, 4% for r²SCAN, 8% for PBEsol, 4% for LDA and 2% for HSE06.", "The free path is searched twice, the second time harder, and the lower sound one is kept. ", "Our DFT code warns that the Berry phases' mesh is coarse, but 2×2×4 k-points changed 7 polarisations by 0.2% at most.", "Another quasi-random arrangement of the dopants changed 12 uniform barriers by 4% on average, and 19 meV per formula unit at most."], "starting_state": {"r²SCAN+rVV10": {"a_A": 3.203, "c_A": 5.168, "c_over_a": 1.614, "mean_u": 0.3789, "least_and_most_buckling_of_a_column_A": [0.48, 0.88], "volume_per_cation_site_A3": 22.95, "by_element": {"Zn": {"coordination": 3.9, "bond_A": 1.964, "bader_charge_e": 1.29}, "Na": {"coordination": 4.0, "bond_A": 2.177, "bader_charge_e": 0.85}, "B": {"coordination": 4.0, "bond_A": 1.519, "bader_charge_e": 2.42}, "O": {"coordination": 3.5, "bond_A": 1.887, "bader_charge_e": -1.32}}}, "gap_eV": {"r²SCAN+rVV10": 1.23, "HSE06": 2.56}}, "uniform_reversal": {"by the layered hexagonal structure": {"motion": "Each buckled layer flattens, and buckles the other way.", "barrier_meV_per_formula_unit": {"r²SCAN+rVV10": 125.4, "r²SCAN": 132.1, "PBEsol": 137.8, "LDA": 143.7, "HSE06": 143.0}, "polarisation_uC_per_cm2": {"r²SCAN+rVV10": 87.4, "r²SCAN": 86.8, "PBEsol": 87.5, "LDA": 90.1}, "steepest_slope_as_a_field_there_and_back_MV_per_cm": {"r²SCAN+rVV10": [22.0, 21.6], "r²SCAN": [23.0, 22.4], "PBEsol": [23.6, 23.4], "LDA": [24.2, 24.1]}, "reversed_state's_energy_meV_per_formula_unit": {"r²SCAN+rVV10": -0.1, "r²SCAN": 0.1, "PBEsol": 0.3, "LDA": 0.1}, "r²SCAN+rVV10": {"anions'_mean_travel_against_the_cations_A": 1.255, "effective_charge_of_an_anion_over_that_travel_e": -2.0, "images": {"charge_switched_uC_per_cm2": [0.0, 5.8, 13.3, 25.3, 44.4, 71.7, 93.3, 114.1, 134.9, 151.0, 161.7, 169.2, 174.8], "energy_meV_per_formula_unit": [0.0, 8.0, 30.1, 66.8, 108.3, 125.7, 123.2, 118.3, 97.1, 61.5, 29.6, 7.9, -0.1], "largest_force_left_eV_per_A": 0.03}}, "top": {"r²SCAN+rVV10": {"a_A": 3.369, "c_A": 4.546, "c_over_a": 1.349, "mean_u": 0.4802, "least_and_most_buckling_of_a_column_A": [0.06, 0.13], "volume_per_cation_site_A3": 22.35, "by_element": {"Zn": {"coordination": 4.1, "bond_A": 1.999, "bader_charge_e": 1.31}, "Na": {"coordination": 4.4, "bond_A": 2.171, "bader_charge_e": 0.85}, "B": {"coordination": 3.0, "bond_A": 1.429, "bader_charge_e": 2.41}, "O": {"coordination": 3.7, "bond_A": 1.924, "bader_charge_e": -1.33}}}, "gap_eV": {"r²SCAN+rVV10": 1.41, "HSE06": 2.67}}}}, "lowest_free_path_found": {"search": "PET-MAD relaxed 10 paths, towards 1 reversed state. The one that was kept, by its r²SCAN+rVV10 top, began as the route by the layered hexagonal structure, taken by single columns. It has 17 high summits in PET-MAD, of which r²SCAN+rVV10 refined 1.", "barrier_meV_per_formula_unit": {"r²SCAN+rVV10": 56.6, "r²SCAN": 52.3, "PBEsol": 50.4, "LDA": 56.8, "HSE06": 47.2}, "r²SCAN+rVV10": {"barrier_eV_per_cell": 2.72, "barrier_over_the_lowest_uniform_one": 0.45, "columns_at_the_top": {"under a fifth of the way": 12, "on their way": 2, "over four fifths of the way": 10}}, "top": {"r²SCAN+rVV10": {"a_A": 3.23, "c_A": 5.172, "c_over_a": 1.601, "mean_u": 0.4844, "least_and_most_buckling_of_a_column_A": [-0.64, 0.87], "volume_per_cation_site_A3": 23.36, "by_element": {"Zn": {"coordination": 3.9, "bond_A": 1.961, "bader_charge_e": 1.29}, "Na": {"coordination": 3.7, "bond_A": 2.176, "bader_charge_e": 0.86}, "B": {"coordination": 4.0, "bond_A": 1.516, "bader_charge_e": 2.42}, "O": {"coordination": 3.4, "bond_A": 1.885, "bader_charge_e": -1.32}}}, "gap_eV": {"r²SCAN+rVV10": 1.26, "HSE06": 2.61}}}, "changes": {"from": "ZnO, stress-free", "the barrier to uniform reversal by the layered hexagonal structure, in meV per formula unit": {"r²SCAN+rVV10": 17.8, "r²SCAN": 13.3, "PBEsol": 16.1, "LDA": 19.3, "HSE06": 11.8, "methods_agree_on_the_sign": "yes"}, "the barrier on the lowest free path found, in meV per formula unit": {"r²SCAN+rVV10": -10.3, "r²SCAN": -9.6, "PBEsol": -9.4, "LDA": -10.4, "HSE06": -8.5, "methods_agree_on_the_sign": "yes"}, "the polarisation that reverses by the layered hexagonal structure, in μC/cm²": {"r²SCAN+rVV10": 2.0, "r²SCAN": 1.9, "PBEsol": 1.9, "LDA": 1.8, "methods_agree_on_the_sign": "yes"}}, "r²SCAN+rVV10_structure_at_the_top_by_the_layered_hexagonal_structure": {"cell_A": [[10.108, 0.0, 0.0], [0.0, 11.672, 0.0], [0.0, 0.0, 9.092]], "fractional_positions": {"Zn": "0.0009 0.9996 0.9792; 0.1684 0.2477 0.9798; 0.9986 0.1675 0.2264; 0.1765 0.4188 0.2188; 0.9980 0.0010 0.4718; 0.1715 0.2603 0.4693; 0.0032 0.1681 0.7236; 0.1683 0.4179 0.7297; 0.0010 0.4984 0.9833; 0.1655 0.7536 0.9842; 0.9938 0.6650 0.2245; 0.1690 0.9172 0.2395; 0.0008 0.5004 0.4654; 0.1672 0.7381 0.4697; 0.0012 0.6629 0.7275; 0.1651 0.9155 0.7120; 0.3318 0.9993 0.9758; 0.5010 0.2519 0.9721; 0.3394 0.1671 0.2336; 0.5022 0.4301 0.2186; 0.4977 0.2589 0.4807; 0.3323 0.1640 0.7163; 0.3359 0.5000 0.9614; 0.5076 0.7494 0.9675; 0.3439 0.6623 0.2137; 0.5029 0.9108 0.2267; 0.4965 0.7353 0.4791; 0.3291 0.6719 0.7406; 0.4977 0.9171 0.7208; 0.6654 0.0009 0.9787; 0.8331 0.2503 0.9774; 0.6649 0.1698 0.2279; 0.8258 0.4244 0.2236; 0.6631 0.9972 0.4707; 0.8322 0.2501 0.4723; 0.6674 0.1637 0.7221; 0.8388 0.4137 0.7254; 0.6673 0.5030 0.9543; 0.8278 0.7468 0.9702; 0.8270 0.9122 0.2227; 0.6580 0.4995 0.4931; 0.8295 0.7509 0.4808; 0.6688 0.6692 0.7152; 0.8354 0.9182 0.7293", "Na": "0.3364 0.9982 0.4741; 0.4949 0.4173 0.7310", "B": "0.3359 0.5044 0.4765; 0.6649 0.6624 0.2272", "O": "0.9984 0.9978 0.2171; 0.1665 0.2531 0.2241; 0.0024 0.1715 0.4639; 0.2144 0.4440 0.4641; 0.9977 0.0022 0.7145; 0.1672 0.2534 0.7055; 0.0008 0.1667 0.9667; 0.1607 0.4137 0.9635; 0.0046 0.4952 0.2320; 0.1739 0.7463 0.2261; 0.9924 0.6673 0.4481; 0.1536 0.9040 0.4702; 0.0012 0.4988 0.6969; 0.1627 0.7470 0.7087; 0.9981 0.6658 0.9842; 0.1632 0.9154 0.9614; 0.3351 0.9981 0.2065; 0.5054 0.2631 0.2280; 0.3339 0.1800 0.4593; 0.4599 0.4465 0.4602; 0.3327 0.9978 0.7293; 0.5006 0.2383 0.7057; 0.3352 0.1693 0.9711; 0.5086 0.4169 0.9761; 0.3342 0.5014 0.1798; 0.5411 0.7208 0.2183; 0.3352 0.6271 0.4582; 0.5116 0.8966 0.4490; 0.3197 0.5118 0.7297; 0.4937 0.7512 0.7096; 0.3358 0.6764 0.9748; 0.5021 0.9128 0.9792; 0.6654 0.0036 0.2144; 0.8317 0.2544 0.2127; 0.6657 0.1665 0.4665; 0.8239 0.4172 0.4515; 0.6673 0.9947 0.7155; 0.8350 0.2495 0.7174; 0.6667 0.1667 0.9639; 0.8334 0.4202 0.9776; 0.6657 0.5406 0.2170; 0.7857 0.7247 0.2141; 0.6681 0.6636 0.4794; 0.8319 0.9146 0.4518; 0.6814 0.5008 0.7116; 0.8422 0.7531 0.7174; 0.6666 0.6666 0.9354; 0.8331 0.9126 0.9805"}}, "run_times": ["one route's r²SCAN+rVV10 relaxations and elastic bands in our DFT code, with starts and steps from PET-MAD (96 atoms): 649 s on 8 vCPUs (AMD EPYC 9755).", "a search for paths with PET-MAD, and its r²SCAN+rVV10 saddles in our DFT code, 2 runs (96 atoms): 1,848 to 6,263 s each on 16 vCPUs (AMD EPYC 9755, Intel Xeon 6975P-C).", "r²SCAN+rVV10 single points in our DFT code, with a search for lower electronic states and Bader charges (96 atoms): 698 s on 8 vCPUs (AMD EPYC 9755).", "the phases, bands and saddle relaxed again in r²SCAN, in our DFT code, with steps from PET-MAD (96 atoms): 462 s on 8 vCPUs (AMD EPYC 9755).", "r²SCAN single points in our DFT code, with a search for lower electronic states (96 atoms): 140 s on 8 vCPUs (AMD EPYC 9755).", "the phases, bands and saddle relaxed again in PBEsol, in our DFT code, with steps from PET-MAD (96 atoms): 459 s on 8 vCPUs (AMD EPYC 9755).", "PBEsol single points in our DFT code, with a search for lower electronic states (96 atoms): 224 s on 8 vCPUs (AMD EPYC 9755).", "the phases, bands and saddle relaxed again in LDA, in our DFT code, with steps from PET-MAD (96 atoms): 435 s on 8 vCPUs (AMD EPYC 9755).", "LDA single points in our DFT code, with a search for lower electronic states (96 atoms): 202 s on 8 vCPUs (AMD EPYC 9755).", "HSE06 single points in our DFT code, with a search for lower electronic states (96 atoms): 57 s on one H100.", "r²SCAN+rVV10 single points in our DFT code, with a search for lower electronic states and Berry phases (96 atoms): 208 s on 8 vCPUs (AMD EPYC 9755).", "r²SCAN single points in our DFT code, with a search for lower electronic states and Berry phases (96 atoms): 205 s on 8 vCPUs (AMD EPYC 9755).", "PBEsol single points in our DFT code, with a search for lower electronic states and Berry phases (96 atoms): 188 s on 8 vCPUs (AMD EPYC 9755).", "LDA single points in our DFT code, with a search for lower electronic states and Berry phases (96 atoms): 161 s on 8 vCPUs (AMD EPYC 9755)."]}